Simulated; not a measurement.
{"formula": "SrZnNi2F8", "space_group": "Cmmm", "property": "magnetic ordering temperature, exchange couplings and magnons", "method": {"name": "r²SCAN+U (U = 2.4 eV on Ni) fit to collinear orders' energies, with a classical Monte Carlo", "program": "The DFT code and UppASD 6.0.2", "known_error": "On oxides and fluorides with a U it was mostly too low, and came within a quarter of the measured ordering temperature for 7 of 9 in our first test but only 1 of 11 in a second, where it gave 0.1 to 2 times the measured one, and it was far too high for a ferromagnetic iodide."}, "notes": ["These values belong to the calculated collinear order, which may well not be the real one, and another order would have others.", "The couplings are from the energies of collinear orders, with the relaxed crystal held. 16 runs were made, in cells of up to 24 atoms. The k-meshes have 30 to 72 points.", "The model leaves out anisotropy, which can hold a collinear order against a small gain.", "The Curie–Weiss temperature is much rougher than an ordering temperature, and can have the wrong sign where couplings compete.", "A coupling's neighbours are the number of such pairs that an atom of its first site has, on average.", "With the same couplings, quantum spins S would have mean-field and Curie–Weiss temperatures (S + 1)/S times as large as these classical ones.", "With a U the couplings and magnons may still be too strong. Classical spins order too low, which can hide that in the temperature.", "The remaining notes are on the crystal's structure and ground state.", "In our tests on five chlorides and bromides, the gap in r²SCAN with a U was up to 1.5 eV too narrow. We have tested no fluoride, whose gap may be several eV too narrow.", "r²SCAN+U can choose the wrong magnetic order, or give one to a crystal that really has none."], "caution": "Some of these results are doubtful; see the notes after them.", "values": {"neel_temperature_K": null, "mean_field_temperature_K": null, "curie_weiss_temperature_K": -19, "model_keeps_the_order": false, "magnon_bandwidth_meV": null, "mean_spins_with_what_they_induce_μB": {"Ni": 2.0}, "chief_couplings": [{"pair": "Ni–Ni", "distance_Å": 3.08, "neighbours": 1, "spins": "parallel", "J_meV": 0.78}, {"pair": "Ni–Ni", "distance_Å": 3.46, "neighbours": 1, "spins": "opposed", "J_meV": -4.38}, {"pair": "Ni–Ni", "distance_Å": 4.9, "neighbours": 4, "spins": "half opposed", "J_meV": -0.02}, {"pair": "Ni–Ni", "distance_Å": 5.78, "neighbours": 4, "spins": "half opposed", "J_meV": -0.15}, {"pair": "Ni–Ni", "distance_Å": 6.54, "neighbours": 2, "spins": "opposed", "J_meV": -0.05}, {"pair": "Ni–Ni", "distance_Å": 6.81, "neighbours": 2, "spins": "opposed", "J_meV": -0.23}]}, "structure": {"cell": {"a": 6.806, "b": 7.045, "c": 6.538}, "sites": [["Sr", "2a", 0, 0, 0], ["Zn", "2d", 0, 0, 0.5], ["Ni", "4l", 0, 0.5, 0.2647], ["F", "4i", 0, 0.332, 0], ["F", "4j", 0, 0.3057, 0.5], ["F", "8o", 0.21, 0, 0.2851]], "relaxed_in": "r²SCAN+U (U = 2.4 eV on Ni)", "starting_structure": "a calculated one from the Alexandria database"}, "ground_state": {"method": "r²SCAN+U", "program": "dft", "energy_above_hull_meV_per_atom": 87, "magnetic_order": "antiferromagnetic"}, "notes_on_the_results": {"notes": ["They are fitted to E = −Σ J e·e over pairs of unit vectors, so a positive J favours parallel spins. There are 7 couplings, out to 6.8 Å, which take in those of longer bonds. Of the couplings, 1 is too small to tell from none, and taken as none. The fit misses the energies by 0.01 meV per spin, where those energies span 5.9 meV per spin.", "All of one atom's couplings add up to: Ni +5.72 meV. In such a sum each counts as positive where it favours this order. In the model, parallel spins lie 5.3 meV per spin above this order, with the structure held.", "Cooled in UppASD, the model ends in a spiral or canted state, 0.06 meV per spin below this order. That gain is 2.1% of the cooled state's energy. In that state the Ni–Ni pairs at 5.78 Å that are parallel in this order have a mean cosine of −0.31, and the Ni–Ni pairs at 5.78 Å that are opposed in this order have a mean cosine of −0.31.", "In a classical Monte Carlo (UppASD) the cooled state orders at 5.8 K, against 23 K in mean field. Since that state isn't the collinear order that was calculated, neither of its temperatures is given as a value."]}, "run_times": {"this_property": ["r²SCAN+U single point, 3 runs (24 atoms, 36 k-points, spin-polarised): 9 to 12 s each on 16 vCPUs (AMD EPYC), summing to 33 s.", "r²SCAN+U single point, 13 runs (spin-polarised): from 13 s (12 atoms, 72 k-points) to 25 s (24 atoms, 30 k-points) on 4 vCPUs (AMD EPYC), summing to 4.5 min.", "UppASD, classical Heisenberg Monte Carlo temperature scan with the model's ground state (4 spins and 28 couplings per cell, supercells of some thousands of spins): 33 s on 16 vCPUs (AMD EPYC).", "Together these used 36 vCPU-minutes."]}}